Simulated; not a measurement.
{"formula": "KYbBi", "space_group": "P4/nmm", "property": "refractive index and optical absorption", "method": {"name": "r²SCAN+rVV10 by independent particles, moved to HSE06's gap, without excitons, local fields, phonons or spin–orbit coupling", "program": "dft", "known_error": "We have no test on compounds of ytterbium, and in our tests on 54 other crystals with direct gaps over 1.2 eV, it missed the refractive index measured below the gap by 3% on average."}, "notes": ["The onsets share the error of HSE06's gap. In our tests on two compounds of divalent ytterbium, HSE06's gap without spin–orbit coupling was 0.3 and 0.85 eV narrower than the measured one.", "HSE06 puts ytterbium's filled 4f levels too high, so a gap that starts from them is too narrow, and far too narrow with the coupling.", "The remaining notes are on the crystal's structure and ground state.", "r²SCAN binds trivalent Yb too weakly, by about 0.6 eV for each Yb atom beyond its usual error, and divalent YbCl₂ by 0.4, in our tests against measurement.", "r²SCAN puts ytterbium's filled 4f states too high, so the real gap may be much wider than r²SCAN's.", "With spin–orbit coupling a gap in r²SCAN+rVV10 is usually too narrow, so it needn't be nearer the real one than the gap without."], "caution": "Some of these results are doubtful; see the notes after them.", "structure": {"origin_choice": 2, "cell": {"a": 5.265, "c": 8.47}, "sites": [["K", "2c", 0.25, 0.25, 0.3648], ["Yb", "2a", 0.75, 0.25, 0], ["Bi", "2c", 0.25, 0.25, 0.788]], "relaxed_in": "r²SCAN+rVV10", "starting_structure": "a calculated one from the Open Quantum Materials Database"}, "values": {"refractive_index_at_long_wavelengths": 2.71, "electronic_permittivity": 7.33, "refractive_index_at_589_nm": 2.76, "refractive_index_at_589_nm_by_polarisation": {"across c": 2.82, "along c": 2.65}, "birefringence_at_long_wavelengths": 0.206, "birefringence_at_589_nm": 0.171, "abbe_number": null, "onset_of_direct_absorption_at_1_per_μm_eV": 1.35, "onset_above_band_gap_eV": 0.11, "onset_of_direct_absorption_at_10_per_μm_eV": 1.78, "direct_absorption_at_589_nm_per_μm": 15, "efficiency_of_an_ideal_solar_cell_0.5_μm_thick_by_direct_absorption_percent": 30.0}, "ground_state": {"method": "r²SCAN+rVV10", "program": "dft", "energy_above_hull_meV_per_atom": 3, "magnetic_order": "none"}, "notes_on_the_results": {"notes": ["The shift to HSE06's gap, of 1.17 eV, is probably set by d or f levels. It would then be false for the other transitions, and this spectrum far from the real one.", "Every transition is moved up by 1.17 eV, which makes the least direct gap 1.35 eV, as in HSE06. The band gap in HSE06 is 1.24 eV, and without phonons nothing is absorbed between the two.", "The transition across r²SCAN+rVV10's least direct gap, at M, is weak: its Kane energy 2|p|²/m is 0.04 eV, as a mean over polarisations (0.05 across c and 0.00 along c). Several states lie at each end, and the Kane energy is summed over those at one end. The first transition at that point whose mean Kane energy is 1 eV or more lies 1.73 eV higher.", "The polarisations' onsets lie close together: their spread, from where one reaches 1 per μm to where all do, is 0.05 eV.", "Up to 8 eV, the mean ε₂, smoothed by 0.1 eV, has peaks of 4.5 at 1.9 eV and 14 at 4.5 eV.", "Light of 589 nm lies above the direct gap, so the index there is the real part of a complex one, which we haven't tested and which can change fast with the wavelength. The mean index doesn't rise from 656 nm to 486, where it is 2.85 and 2.38, so it has no Abbe number.", "The mean indices, the absorption, its onsets and the efficiency are from n and k averaged over the three principal polarisations, whose permittivities are the eigenvalues of the complex tensor. The electronic permittivity is the mean of those eigenvalues in the static limit, and so needn't be the mean index squared. At 589 nm the three polarisations have indices of 2.65, 2.82 and 2.82, and coefficients 4πk/λ of 8.4, 18 and 18 per μm. Where the polarisations differ much, a real film or powder can be far from their mean, depending on its grains' size and orientation.", "Sunlight (AM1.5G) offers 37.9 mA/cm² above the band gap of 1.24 eV, of which a film 500 nm thick on a mirror, with no reflection at its front, absorbs 34.5 by direct transitions. With only the radiative loss of a perfect absorber with that gap, a film's efficiency would be 30.0%. That is as uncertain as the absorption near the edge.", "The shift exceeds the gap that it corrects, so the strength of the absorption near the edge is uncertain. If p, d or f levels of Bi form a band edge, spin–orbit coupling mixes them, which can brighten a weak or forbidden transition, though not one that parity forbids. r²SCAN+rVV10 misplaces the f levels of Yb, so the transitions from or to them are unreliable.", "Spin–orbit coupling, which is left out, narrows the least direct gap by 0.49 eV, and may move the onsets by as much. A solar cell's efficiency could be far from this one."]}, "run_times": {"this_property": ["HSE06 single point with band energies (6 atoms, 64 k-points, bands at 1 k-point): 65 s on 16 vCPUs (Intel Xeon).", "r²SCAN+rVV10 single point with independent-particle optics (6 atoms, 150 k-points, 75-point k-mesh for the optics, 98 bands, k·p interpolation between the k-points): 60 s on 4 vCPUs (Intel Xeon).", "r²SCAN+rVV10 single point with independent-particle optics (6 atoms, 150 k-points, 1 k-point for the optics, 19 empty bands): 43 s on 4 vCPUs (Intel Xeon).", "Together these used 24 vCPU-minutes."]}}